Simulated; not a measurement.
{"formula": "Zr2Ti5Ni2Zn", "space_group": "P4/mbm", "property": "Bader charges", "method": {"name": "r²SCAN, with Bader's analysis of the density", "program": "our DFT code", "known_error": "In our tests on over 100 crystals, our DFT code's and VASP's mean charges of an element differed by 0.01 e in the median, and by about 0.3 e at most, in perchlorates, where our DFT code's match a calculation with all the electrons."}, "notes": ["Sites are numbered by element in the order of the structure's list, and are given only where an element's atoms differ by 0.05 e or more.", "A Bader charge is not an oxidation state: in a salt it's usually smaller, and in an alloy it also counts how the atoms share the space.", "Our own script averages the atoms' charges, and gives any maximum of the density on a bond between two like atoms of a non-metal or metalloid to those atoms.", "Electrons between the atoms, as in an electride, count as an atom's unless the density has a maximum there."], "structure": {"cell": {"a": 10.376, "c": 3.129}, "sites": [["Zr", "4g", 0.177, 0.677, 0], ["Ti", "2c", 0, 0.5, 0.5], ["Ti", "8j", 0.0587, 0.2036, 0.5], ["Ni", "4g", 0.3736, 0.8736, 0], ["Zn", "2a", 0, 0, 0]], "relaxed_in": "r²SCAN", "starting_structure": "a calculated one from the Alexandria database"}, "values": {"mean_charges_e": {"Zr": 0.71, "Ti": 0.89, "Ni": -2.13, "Zn": -1.59}, "charges_of_unlike_sites_e": {"Ti1": 1.0, "Ti2": 0.86}, "mean_basin_volumes_Å3": {"Zr": 19.1, "Ti": 13.4, "Ni": 20.7, "Zn": 22.2}}, "ground_state": {"method": "r²SCAN", "program": "our DFT code", "energy_above_hull_meV_per_atom": 39, "magnetic_order": "none"}, "run_times": {"this_property": ["Our DFT code, r²SCAN single point with Bader charges (20 atoms, 256 k-points): 31 s on 16 vCPUs (Intel Xeon)."]}}